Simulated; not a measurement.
{"formula": "Sr3Ca2Sb3", "space_group": "P6_3/mcm", "property": "plasma frequency and Fermi velocity", "method": {"name": "r²SCAN+rVV10", "program": "The DFT code and BoltzTraP2 26.3.1", "known_error": "In our tests on 28 metals, its plasma frequencies missed the measured ones by 13% in the median and were mostly too high, most of all in the magnets Fe and FeSn, at 1.7 and 2.6 times the measured."}, "notes": ["These are the figures of the magnetic order that is given, and can change much with that order."], "caution": "Some of these results are doubtful; see the notes after them.", "values": {"plasma_frequency_eV": null, "rms_fermi_velocity_1e5_m_per_s": null, "resistivity_times_mean_free_path_1e-16_ohm_m2": null, "spin_polarisation_of_current_percent": null}, "structure": {"cell": {"a": 9.364, "c": 7.085}, "sites": [["Sr", "6g", 0.2536, 0, 0.25], ["Ca", "4d", "1/3", "2/3", 0], ["Sb", "6g", 0.6075, 0, 0.25]], "relaxed_in": "r²SCAN+rVV10", "starting_structure": "a calculated one from the Alexandria database"}, "ground_state": {"method": "r²SCAN+rVV10", "program": "dft", "energy_above_hull_meV_per_atom": 15, "magnetic_order": "ferromagnetic", "kind_of_order_is_decided_in_this_method": false}, "notes_on_the_results": {"notes": ["BoltzTraP2 interpolated the bands from 240 irreducible k-points. The sums over the Fermi surface are at 300 K, without spin–orbit coupling. The plasma frequency is Drude's, unscreened. All electrons are taken to have one mean free path λ, which isn't calculated. Correlations that make electrons heavier are left out. The figures below failed a check, so they are only a guide, and aren't given as values.", "The plasma frequency is 0.10 eV in the ab plane and 0.26 along c, with a root mean square of 0.17. The root-mean-square velocity is 2.01 × 10⁵ m/s.", "The resistivity times λ is 7500 × 10⁻¹⁶ Ω m² in the ab plane and 2100 along c, with a harmonic mean of 4000. A product of over 999 isn't given as a value, since it is only rough, and the k-mesh's noise can make it far too low.", "The mean plasma frequency is 0.08 eV for the majority spin and 0.15 eV for the minority spin, which add in squares. In these sums the two spins have 0.00 and 0.00 states per eV and atom. With one relaxation time, the current's spin polarisation is 52%, in favour of the minority spin.", "With under 0.02 states per eV and atom at the Fermi level the sums are unsure, since the k-meshes may miss or misjudge such small pockets of carriers. The valence and conduction bands overlap by next to nothing, if at all, so the number of carriers depends strongly on the temperature.", "A plasma frequency under 0.2 eV may be mostly the k-mesh's noise.", "The remaining notes are on the crystal's structure and ground state.", "The magnetic order is undecided, since a rougher run with opposed spins, which are slight within the atomic spheres, ended near or below parallel spins and wasn't followed up. DFT often gives a metal weak moments that the real one lacks, so this one's may not be real.", "The ground state's bands, in r²SCAN+rVV10, touch or overlap only slightly, and that functional can close a real gap."]}, "run_times": {"this_property": ["r²SCAN+rVV10 single point with band energies, 7 runs (16 atoms, 189 k-points, spin-polarised): from 29 s (bands at 20 k-points) to 78 s (bands at 320 k-points) on 16 vCPUs (AMD EPYC), summing to 6.8 min.", "BoltzTraP2, band interpolation and Boltzmann transport, 4 runs (16 atoms, 8 bands): from 2 s (20 irreducible k-points) to 3 s (240 irreducible k-points) on 4 vCPUs (AMD EPYC), summing to 10 s.", "Together these used 1.8 vCPU-hours."]}}